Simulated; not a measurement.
{"formula": "Sr2NI", "space_group": "R-3m", "property": "Raman spectrum", "method": {"name": "harmonic modes at Γ, from force constants by displacements in r²SCAN+rVV10, and Born charges and Raman tensors by perturbation theory in r²SCAN, with Placzek's formula for a powder's areas at 532 nm and 300 K, off resonance", "program": "The DFT code, with our own scripts for the modes, their symmetries and their areas", "known_error": "In our tests on 40 insulators, half of 110 measured Raman lines were met within 1.4%, and nine in ten within 7%; the line of largest area was the one that is measured strongest in 8 of 10 crystals (whose spectra we took from memory), and no efficiency was set against a measured one."}, "notes": ["Strongest means of largest area. Widths aren't calculated, and a narrow line may stand taller.", "The values leave out spin–orbit coupling.", "The remaining notes are on the crystal's structure and ground state.", "The gap in r²SCAN+rVV10 is typically 20 to 30% too narrow, by our tests."], "caution": "Some of these results are doubtful; see the notes after them.", "structure": {"cell": {"a": 3.994, "c": 23.087}, "sites": [["Sr", "6c", 0, 0, 0.2765], ["N", "3a", 0, 0, 0], ["I", "3b", 0, 0, 0.5]], "relaxed_in": "r²SCAN+rVV10", "starting_structure": "a measured one from the Crystallography Open Database"}, "values": {"lines_allowed_by_symmetry": 2, "strongest_line_cm-1": 194, "strongest_line_percent_of_area": 97, "strongest_line_efficiency_1e-9_per_cm_per_sr": 620, "total_efficiency_1e-9_per_cm_per_sr": 640, "lines": [{"frequency_cm-1": 106, "symmetry": "Eg", "area_percent_of_strongest": 3, "kinetic_energy_and_motion": "Sr 100%"}, {"frequency_cm-1": 194, "symmetry": "A1g", "area_percent_of_strongest": 100, "kinetic_energy_and_motion": "Sr 100%"}], "optical_modes_by_where_symmetry_allows_them": {"Raman": "A1g + Eg", "infrared": "2A2u + 2Eu"}, "mean_electronic_permittivity": 5.04}, "ground_state": {"method": "r²SCAN+rVV10", "program": "dft", "energy_above_hull_meV_per_atom": 0, "magnetic_order": "none"}, "notes_on_the_results": {"notes": ["In the vibration at 194 cm⁻¹, with the largest move of an atom taken as 0.1 Å, the first-order changes of length include +0.05 Å for Sr–N (2.65 Å long) and −0.07 Å for Sr–I (3.43 Å long).", "With a least direct gap of only 2.20 eV in r²SCAN+rVV10, the Raman strengths are rough, and in our test a gap of 1.2 eV gave ZnO the wrong strongest line. They grow fast as a gap narrows, so any error in the gap shows in them, and a laser of 2.33 eV that is near the real gap, or above it, gives other strengths, by resonance.", "A separate calculation of its harmonic spectrum, by frozen waves, found no imaginary mode at its own wavevectors."]}, "run_times": {"this_property": ["r²SCAN+rVV10 finite-difference Γ-point phonons with their ground state (4 atoms, 196 k-points): 14 s on 16 vCPUs (AMD EPYC).", "r²SCAN DFPT permittivity and Born charges with their ground state (4 atoms, 196 k-points, further k-points of its own for the field's response): 24 s on 4 vCPUs (AMD EPYC).", "r²SCAN DFPT Raman tensors and χ⁽²⁾ with their ground state (4 atoms, 6×6×6 k-mesh, 8×8×8 k-mesh for the density and further k-points of its own for the field's response): 29 s on 16 vCPUs (Intel Xeon).", "Together these used 13 vCPU-minutes."]}}